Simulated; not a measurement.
{"formula": "CsDyS4", "space_group": "P4/nbm", "property": "point defect", "of": {"defect": "Cs vacancy"}, "method": {"name": "r²SCAN+rVV10 supercell at one k-point, searched from several starting structures in PBEsol, corrected for its size, and set against HSE06's band edges", "program": "VASP 6.6.1, with our DFT code for the band edges and the permittivity, and pydefect 0.10.1 for the correction"}, "notes": ["Charges from +3 to −1 were calculated, in a supercell of 48 atoms whose images lie 11.9 Å apart. There, at one mean-value k-point, away from Γ, VASP relaxed eight defect structures with PBEsol, and then, with r²SCAN+rVV10, the best at each charge that the defect held. A relaxation stops, often at its first step in the second functional, once it is predicted to gain under 4 meV more in the first or 8 meV in the second, and that gain is counted. One that runs out of steps may have up to 50 meV left. The size correction (after Kumagai and Oba) uses a static permittivity of 7.0 to 10.0 by axis.", "The remaining notes are on the crystal's structure and ground state.", "Dy is calculated as trivalent, with its 4f electrons held in the core, so their moment and levels are left out. Its PAW file is pslibrary's, regenerated with an added f projector that was set by agreement with VASP.", "The gap in r²SCAN+rVV10 is typically 20 to 30% too narrow, by our tests."], "structure": {"origin_choice": 2, "cell": {"a": 5.931, "c": 8.568}, "sites": [["Cs", "2a", 0.25, 0.25, 0], ["Dy", "2b", 0.25, 0.25, 0.5], ["S", "8m", 0.1245, 0.8755, 0.3125]], "relaxed_in": "r²SCAN+rVV10", "starting_structure": "a calculated one from the Alexandria database"}, "values": {"host_band_gap_eV": 1.99, "stable_charges": [0, -1], "transition_levels": [{"charges": "0/-1", "above_valence_band_eV": 0.08, "below_conduction_band_eV": 1.91, "kind": "shallow acceptor"}], "formation_energy_with_fermi_level_at_valence_band_top_eV": {"0": 0.56, "-1": 0.65}, "formation_energy_with_fermi_level_in_mid_gap_eV": -0.35, "growth_for_these_energies": {"favours_the_defect": "most", "chemical_potentials_from_elements_at_0_K_eV": {"Cs": -2.54}, "in_equilibrium_with": ["solid Cs₂S₅ from the Materials Project", "solid Dy₆S₁₁ (structure by analogy)", "solid CsDyS₂ from the Materials Project"]}}, "ground_state": {"method": "r²SCAN+rVV10", "program": "our DFT code", "energy_above_hull_meV_per_atom": 2, "magnetic_order_without_4f_moments": "none"}, "notes_on_the_results": {"notes": ["Aligned by the mean electrostatic potential, HSE06's valence-band top lies 0.34 eV below r²SCAN+rVV10's, and its conduction-band bottom 0.28 eV above r²SCAN+rVV10's, whose gap is 1.37 eV with the supercell's settings. The 4f electrons of Dy are held in the core, so any band edge, level or trapping that they would bring is left out. Unless it is said below, a deep level stays put while those edges move, so its depth changes by that edge's shift.", "The level (0/−1) is shallow: no deeper state of its hole was found by a search that began in PBEsol, and a hydrogen-like model with a calculated band mass of 0.49 free-electron masses binds it by roughly 0.083 eV.", "At a charge of −1, its 8 nearest S (at first 3.56 Å away) move about 0.05 Å outwards, its 4 nearest Cs (at first 4.19 Å away) move about 0.3 Å inwards, and its 2 nearest Dy (at first 4.28 Å away) move by under 0.05 Å on average.", "These energies put the crystal 2 meV per atom above its competing phases of other formulas, which is within the functional's error, so it is taken as level with them, which narrows the chemical potentials' range or fixes them.", "With the Fermi level less than 1.35 eV below the conduction-band bottom its energy is below zero, so it would form until it had pushed the Fermi level back."], "on_the_method": {"known_error": "This sort of defect wasn't checked systematically, but donors' levels deeper than 0.1 eV were 0.4 eV from measured ones on average, and anion vacancies' 0.6 eV; formation energies were 0.5 eV off for Schottky and Frenkel pairs, nearly all in halides, and a like calculation of neutral oxygen vacancies was 0.8 eV off."}}, "run_times": {"this_property": ["Our DFT code, r²SCAN single point, 2 runs (12 atoms): 5 s (36 k-points) and 10 s (150 k-points) on 4 vCPUs (AMD EPYC).", "Our DFT code, r²SCAN single point with band energies (12 atoms, 36 k-points, bands at 65 k-points): 7 s on 16 vCPUs (AMD EPYC).", "Our DFT code, r²SCAN single point with band energies, 2 runs (12 atoms): 7 s (36 k-points, bands at 17 k-points) and 8 s (64 k-points, bands at 4 k-points) on 4 vCPUs (AMD EPYC).", "Our DFT code, HSE06 single point with band energies (12 atoms, 64 k-points, bands at 1 k-point): 84 s on 16 vCPUs (AMD EPYC).", "Our DFT code, r²SCAN DFPT Γ-point phonons, permittivity and Born charges with their ground state (12 atoms, 64 k-points, 64-point k-mesh for the field's response in a reduced basis, 672-point k-mesh for the sum of the electric susceptibility): 3.4 min on 16 vCPUs (AMD EPYC).", "pydefect, finite-size charge corrections, 7 runs: 2 to 3 s each on 4 vCPUs (AMD EPYC), summing to 17 s.", "Its runs, timed or not, include those on the perfect crystal, and any on an element, but not those behind its hull of competing phases."]}}